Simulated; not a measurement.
{"series": "O₂ through sheets with a ten-atom hole (two fused rings) whose 8 rim atoms each carry one H", "what_changes": "the sheet", "about": "These values are gathered from the members' own records, and the series may have further members that aren't given here. A pair of members is compared in the methods that have both. The methods disagree on it if two put it in opposite orders, each by more than any stated margin, and it's otherwise too close to tell if one is within that margin. Signs are counted likewise. A percentage is null where the mean size is within the margin. Agreement between methods doesn't show that they're right.", "quantities": [{"quantity": "the highest saddle on the lowest way through that was found, over the free gas and the empty sheet (negative where it's no barrier to a molecule that comes from the gas), in eV", "methods_and_checks": ["Plane-wave PAW DFT in VASP 6.6.1, on a neutral, free-standing sheet. r²SCAN+rVV10 (in TaS₂ and NbS₂, rev-vdW-DF2) relaxed the minima and paths, which the learned potential PET-MAD-S 1.6 proposed, and the other functionals are single points at its structures. Energies are static, with no zero-point terms. This kind missed four of its five marks against measurements, in r²SCAN+rVV10, one of them only for want of two rates. The barriers out of bilayer silica's cage for Ar, Kr and Xe are 1% under, 11% over and 22% over those that we infer from release temperatures on Ru (Zhong et al., Adv. Funct. Mater. 29, 1806583), so their rise from Ar to Xe is 57% too steep. Ten wells on graphene are 19% deeper in all than values scaled from graphite's, and neon's twice as deep. Three wells' heights are within 4%. Of twelve measured limits on rates through perfect sheets, ten are met, and for two we have no rate. We found no measured barrier for a known vacancy, boundary or hole, so those are unchecked. The search can miss a lower path or minimum. Eight random cases were searched again, harder and from another seed: seven gave the same within 2 meV, and one a top 16% higher. In cells 1.8 times as large, three cases on graphene and h-BN had tops and wells within 7%. The other functionals are at the main one's lattice constant, so part of their spread is strain. In graphene and h-BN, RPBE gains about 0.8 eV for each Å by which the sheet's bonds lengthen in all, which can be most of a low barrier, and rev-vdW-DF2 a third of that. On the chalcogenides that turns the relaxations' noise into up to 0.01 eV, or all of helium's well. "], "members": [{"member": "graphene", "note": "No well is given, as the one that was found proved unreliable. 1 of the proposed minima didn't relax in DFT, and could be lower. At the top the sheet's bonds are 0.26 Å longer in all than when it is empty. By a fit across our cases, that alone lowers RPBE+D3(0)'s value by about 0.2 eV, as the sheet isn't at its own lattice constant, so the spread here isn't that of the fully relaxed methods.", "r²SCAN+rVV10": 0.002, "HSE06+D3(BJ)": 0.248, "rev-vdW-DF2": -0.1, "RPBE+D3(0)": -0.211}, {"member": "monolayer h-BN", "note": "The search met a minimum in which the gas has bonded to the sheet, 2.07 eV under the free gas in r²SCAN+rVV10, which includes any change in the sheet's own form. The barrier to that wasn't calculated. At the bonded minimum the guest has pulled one of the sheet's atoms from its place. At the top the sheet's bonds are 0.29 Å longer in all than when it is empty. By a fit across our cases, that alone lowers RPBE+D3(0)'s value by about 0.2 eV, as the sheet isn't at its own lattice constant, so the spread here isn't that of the fully relaxed methods.", "r²SCAN+rVV10": 0.049, "HSE06+D3(BJ)": 0.2, "rev-vdW-DF2": 0.037, "RPBE+D3(0)": -0.069}], "agreement": {"margin": 0.05, "all methods": {"on_each_member's_sign": {"agree": 0, "disagree": 2}, "on_each_pair's_order": {"agree": 0, "disagree": 0, "too_close_to_tell": 1}}, "HSE06+D3(BJ) against r²SCAN+rVV10": {"on_each_member's_sign": {"agree": 0, "disagree": 0, "too_close_to_tell": 2}, "on_each_pair's_order": {"agree": 0, "disagree": 0, "too_close_to_tell": 1}, "mean_difference": 0.199, "mean_absolute_difference_as_percent_of_the_mean_size": null, "mean_absolute_difference_in_changes_between_members_as_percent_of_their_mean_size": null}, "rev-vdW-DF2 against r²SCAN+rVV10": {"on_each_member's_sign": {"agree": 0, "disagree": 0, "too_close_to_tell": 2}, "on_each_pair's_order": {"agree": 0, "disagree": 0, "too_close_to_tell": 1}, "mean_difference": -0.057, "mean_absolute_difference_as_percent_of_the_mean_size": null, "mean_absolute_difference_in_changes_between_members_as_percent_of_their_mean_size": null}, "RPBE+D3(0) against r²SCAN+rVV10": {"on_each_member's_sign": {"agree": 0, "disagree": 0, "too_close_to_tell": 2}, "on_each_pair's_order": {"agree": 0, "disagree": 0, "too_close_to_tell": 1}, "mean_difference": -0.166, "mean_absolute_difference_as_percent_of_the_mean_size": null, "mean_absolute_difference_in_changes_between_members_as_percent_of_their_mean_size": null}}}]}